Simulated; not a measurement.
{"formula": "TlBa2(OH)7", "space_group": "C2/c", "property": "electronic permittivity and Born charges", "method": {"name": "HSE06 perturbation theory, with the ions held, on the structure from r²SCAN", "program": "dft", "known_error": "In our tests of HSE06 on 19 crystals without moments, the electronic permittivity was typically 2% from the measured one, and at worst 35% too low, but no tested crystal was molecular or hydrogen-bonded."}, "notes": ["The indices and the reflectance, at normal incidence, hold well below the gap and above the vibrations, and the polarisability is by Clausius and Mossotti's relation. A single permittivity is a mean over directions, and the single index and the reflectance follow from the mean electronic permittivity. The principal indices are listed lowest first, and the birefringence is their spread.", "Tensors have x along a and y in the plane of a and b, and a Born tensor is that of the atom at its site's listed position, with a row for each direction of the field. An element's sites are numbered in the structure's order.", "The structure's stability wasn't tested in HSE06.", "The values leave out spin–orbit coupling.", "The remaining notes are on the crystal's structure and ground state.", "The gap in r²SCAN is typically 20 to 30% too narrow, by our tests."], "caution": "Some of these results are doubtful; see the notes after them.", "structure": {"cell": {"a": 11.915, "b": 6.512, "c": 10.591, "beta": 98.65}, "sites": [["Tl", "4c", 0.25, 0.25, 0], ["Ba", "8f", 0.1197, 0.1885, 0.6327], ["O", "4e", 0, 0.5099, 0.25], ["O", "8f", 0.0972, 0.051, 0.8986], ["O", "8f", 0.1678, 0.4539, 0.4575], ["O", "8f", 0.1894, 0.2081, 0.196], ["H", "4e", 0, 0.362, 0.25], ["H", "8f", 0.1073, 0.4834, 0.3855], ["H", "8f", 0.1322, 0.0603, 0.3577], ["H", "8f", 0.1385, 0.3222, 0.2023]], "relaxed_in": "r²SCAN", "starting_structure": "a calculated one from the Materials Project"}, "values": {"electronic_permittivity": 2.9, "refractive_index": 1.7, "principal_refractive_indices": [1.686, 1.706, 1.718], "birefringence": 0.032, "reflectance_below_the_gap": 0.068, "electronic_polarisability_Å3_per_formula_unit": 18.8, "electronic_permittivity_tensor": [[2.84, 0, 0], [0, 2.91, 0], [0, 0, 2.95]], "born_charges_e": [{"site": "Tl", "mean": 3.2, "tensor": [[2.92, 0.12, 0.05], [0.06, 3.31, -0.06], [0.06, 0, 3.37]]}, {"site": "Ba", "mean": 2.6, "tensor": [[2.63, 0, -0.13], [-0.04, 2.62, -0.03], [-0.05, 0.08, 2.54]]}, {"site": "O1", "mean": -1.63, "tensor": [[-1.96, 0, -0.3], [0, -1.22, 0], [-0.19, 0, -1.71]]}, {"site": "O2", "mean": -1.64, "tensor": [[-1.74, -0.15, -0.18], [-0.12, -1.45, 0.07], [-0.13, 0.03, -1.72]]}, {"site": "O3", "mean": -1.65, "tensor": [[-1.52, -0.17, -0.17], [-0.3, -1.76, 0.05], [-0.14, 0.11, -1.66]]}, {"site": "O4", "mean": -1.59, "tensor": [[-1.43, -0.15, 0.17], [-0.22, -1.45, -0.01], [0.2, -0.05, -1.9]]}, {"site": "H1", "mean": 0.32, "tensor": [[0.51, 0, 0.06], [0, 0.1, 0], [-0.01, 0, 0.35]]}, {"site": "H2", "mean": 0.56, "tensor": [[0.63, -0.17, 0.52], [0, 0.2, 0.05], [0.45, -0.12, 0.85]]}, {"site": "H3", "mean": 0.4, "tensor": [[0.23, 0.04, -0.1], [0.09, 0.42, -0.05], [-0.17, -0.08, 0.55]]}, {"site": "H4", "mean": 0.37, "tensor": [[0.47, -0.17, -0.03], [-0.12, 0.33, 0.04], [-0.09, 0.1, 0.31]]}]}, "ground_state": {"method": "r²SCAN", "program": "dft", "energy_above_hull_meV_per_atom": 0, "magnetic_order": "none"}, "notes_on_the_results": {"notes": ["Those differ slightly, which adds to the error of any difference between the runs, and can by itself fail a check.", "The field's k-mesh was a little too coarse. So HSE06's response is corrected by two thirds of the change that r²SCAN shows from that mesh to a converged one, since HSE06's electronic permittivity changed by about that share in our tests. Uncorrected, the mean electronic permittivity is 2.89."]}, "run_times": {"this_property": ["HSE06 single point (34 atoms, 9 k-points): 14 s on 16 vCPUs (AMD EPYC).", "HSE06 DFPT permittivity and Born charges with their ground state (34 atoms, 9 k-points): 12 min on 16 vCPUs (AMD EPYC).", "r²SCAN DFPT permittivity and Born charges with their ground state (34 atoms, 9 k-points): 45 s on 16 vCPUs (AMD EPYC).", "r²SCAN DFPT permittivity and Born charges with their ground state (34 atoms, 24 k-points, further k-points of its own for the field's response): 29 s on 16 vCPUs (AMD EPYC).", "Together these used 3.6 vCPU-hours."]}}